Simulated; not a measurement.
{"formula": "AcMgON", "space_group": "Pca2_1", "property": "Bader charges", "method": {"name": "r²SCAN, with Bader's analysis of the density", "program": "our DFT code", "known_error": "In our tests on over 100 crystals, our DFT code's and VASP's mean charges of an element differed by 0.01 e in the median, and by about 0.3 e at most, in perchlorates, where our DFT code's match a calculation with all the electrons."}, "notes": ["A Bader charge is not an oxidation state: in a salt it's usually smaller, and in an alloy it also counts how the atoms share the space.", "Our own script averages the atoms' charges, and gives any maximum of the density on a bond between two like atoms of a non-metal or metalloid to those atoms.", "The values leave out spin–orbit coupling.", "The remaining notes are on the crystal's structure and ground state.", "The gap in r²SCAN is typically 20 to 30% too narrow, by our tests.", "With spin–orbit coupling a gap in r²SCAN is usually too narrow, so it needn't be nearer the real one than the gap without."], "structure": {"cell": {"a": 5.824, "b": 8.218, "c": 5.557}, "sites": [["Mg", "4a", 0.0613, 0.0984, 0], ["Ac", "4a", 0.0202, 0.6604, 0.0092], ["O", "4a", 0.1323, 0.0677, 0.6536], ["N", "4a", 0.0352, 0.6511, 0.528]], "relaxed_in": "r²SCAN", "starting_structure": "a calculated one from the Open Quantum Materials Database"}, "values": {"mean_charges_e": {"Mg": 1.71, "Ac": 1.99, "O": -1.67, "N": -2.02}, "mean_basin_volumes_Å3": {"Mg": 5.2, "Ac": 23.8, "O": 17.9, "N": 19.6}}, "ground_state": {"method": "r²SCAN", "program": "our DFT code", "energy_above_hull_meV_per_atom": 65, "magnetic_order": "none"}, "run_times": {"this_property": ["Our DFT code, r²SCAN single point with Bader charges (16 atoms, 150 k-points): 26 s on 4 vCPUs (AMD EPYC)."]}}